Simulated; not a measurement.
{"formula": "Pd15PtCu4", "space_group": "P4/mmm", "property": "relaxed structure and formation energy", "method": {"name": "r²SCAN", "program": "dft", "known_error": "On alloys and other crystals with few anions or none in our tests, it missed measured formation enthalpies by 0.05 eV per atom and volumes by 1.5% on average. Its competing phases and elements may have used any of our builds. Put on one zero, their energies agreed within 0.13 meV per atom in nine of ten, but about one magnetic run in fifty ended in another state."}, "notes": ["A learned potential took the relaxation's first steps, and DFT finished it. No distortion of lower symmetry was looked for, except any that an order of spins or orbitals brings, so the crystal may be unstable against one.", "The values with spin–orbit coupling rest on a further run, with no atom moved and the spins started along c. All the others leave it out.", "The hull is built from a list of measured and predicted phases of these elements, in the same method. Most of those were relaxed by a learned potential and then loosely by DFT, which in a few left the potential's cell as it was.", "In our tests the cohesive energies of 22 transition metals missed by 0.4 eV per atom on average, and a compound carries its elements' errors in proportion.", "The states at the Fermi level are averaged over about 0.1 eV.", "A label such as Pd1 counts that element's sites, in the structure's order.", "The formation energy is relative to fcc Pd (ferromagnetic in r²SCAN, unlike the real metal; the moments lower that metal by about 10 meV per Pd atom), fcc Pt and fcc Cu.", "Our list of phases has no other structure of this formula, so none was compared.", "The magnetic orders were compared without spin–orbit coupling, which is strong on Pt, and can change which is lowest."], "caution": "Some of these results are doubtful; see the notes after them.", "structure": {"cell": {"a": 3.86, "c": 19.223}, "sites": [["Pd", "1a", 0, 0, 0], ["Pd", "2e", 0, 0.5, 0.5], ["Pd", "2g", 0, 0, 0.2036], ["Pd", "2g", 0, 0, 0.4011], ["Pd", "4i", 0, 0.5, 0.1041], ["Pd", "4i", 0, 0.5, 0.3022], ["Pt", "1c", 0.5, 0.5, 0], ["Cu", "2h", 0.5, 0.5, 0.2031], ["Cu", "2h", 0.5, 0.5, 0.4011]], "relaxed_in": "r²SCAN", "before_relaxation": {"source": "a calculated one from the Alexandria database", "space_group": "P4/mmm", "cell": {"a": 3.893, "c": 19.555}, "sites": [["Pd", "1a", 0, 0, 0], ["Pd", "2e", 0, 0.5, 0.5], ["Pd", "2g", 0, 0, 0.2033], ["Pd", "2g", 0, 0, 0.401], ["Pd", "4i", 0, 0.5, 0.104], ["Pd", "4i", 0, 0.5, 0.302], ["Pt", "1c", 0.5, 0.5, 0], ["Cu", "2h", 0.5, 0.5, 0.203], ["Cu", "2h", 0.5, 0.5, 0.4009]]}}, "values": {"formation_energy_eV_per_atom": -0.049, "energy_above_hull_meV_per_atom": 8, "cohesive_energy_eV_per_atom": 4.19, "band_gap_eV": 0.0, "states_at_fermi_level_per_eV_per_atom": 1.12, "unenhanced_sommerfeld_coefficient_mJ_per_K2_per_mol_of_atoms": 2.65, "density_g_per_cm3": 11.86, "volume_Å3_per_atom": 14.32, "magnetic_order": "ferromagnetic", "kind_of_order_is_decided_in_this_method": false, "net_moment_μB_per_formula_unit": 2.76, "formation_energy_with_spin_orbit_eV_per_atom": -0.051, "band_gap_with_spin_orbit_eV": 0.0, "states_at_fermi_level_with_spin_orbit_per_eV_per_atom": 1.23, "dimensions_of_bonding": 3, "is_polar": false, "nearest_neighbours_Å": {"Pd–Cu": 2.71, "Pd–Pd": 2.71, "Pd–Pt": 2.73}, "neighbours": {"Pd1": "4 Pt at 2.73 Å and 8 Pd at 2.78 Å [cuboctahedron]", "Pd2, Pd3, Pd4 and Pd6": "8 Pd at 2.71 to 2.73 Å and 4 Cu at 2.71 to 2.73 Å [cuboctahedron]", "Pd5": "2 Cu at 2.71 Å, 8 Pd (2 at 2.72, 4 at 2.73 and 2 at 2.78 Å) and 2 Pt at 2.78 Å [cuboctahedron]", "Pt": "12 Pd (4 at 2.73 and 8 at 2.78 Å) [cuboctahedron]", "Cu1 and Cu2": "12 Pd at 2.71 to 2.73 Å [cuboctahedron]"}, "shortest_distances_of_other_pairs_Å": {"Cu–Cu": 3.8, "Pt–Pt": 3.86, "Pt–Cu": 3.9}, "lowest_mixture_of_other_formulas": [{"formula": "Pd6PtCu", "space_group": "Fm-3m", "share_of_atoms": 0.4, "formation_energy_eV_per_atom": -0.051, "structure_is_from": "OQMD"}, {"formula": "PdCu", "space_group": "Pm-3m", "share_of_atoms": 0.3, "formation_energy_eV_per_atom": -0.124, "structure_is_from": "the Materials Project"}, {"formula": "Pd", "share_of_atoms": 0.3}], "energy_above_that_mixture_meV_per_atom": 8}, "notes_on_the_results": {"notes": ["The relaxed crystal is itself among the listed phases, one from Alexandria.", "The magnetic order is undecided, since the lowest states are too close to rank with confidence. DFT often gives a metal weak moments that the real one lacks, so this one's may not be real.", "Spin–orbit coupling takes its largest spin moment from 0.34 to 0.07 μB."]}, "run_times": {"relaxation_and_ground_state": ["The learned potential PET-MAD, first guess at the structure, which DFT may not use (20 atoms): 9 s on 4 vCPUs (AMD EPYC).", "r²SCAN single point, 2 runs (20 atoms): 25 s (162 k-points, light settings) and 26 s (36 k-points, spin-polarised) on 4 vCPUs (Intel Xeon).", "r²SCAN single point, 53 runs: from 12 s (20 atoms, 162 k-points, spin-polarised, light settings) to 2.6 min (40 atoms, 392 k-points, spin-polarised) on 16 vCPUs, summing to 40 min.", "r²SCAN relaxation, 2 runs (20 atoms, 4 steps): 27 s (128 k-points, spin-polarised) and 38 s (784 k-points) on 16 vCPUs (Intel Xeon).", "r²SCAN single point, 6 runs (40 atoms, 100 k-points, spin-polarised, light settings): 3.0 to 6.9 min each on 16 vCPUs (Intel Xeon), summing to 32 min.", "r²SCAN single point with band energies (20 atoms, 784 k-points, bands at 111 k-points, spin-polarised): 74 s on 16 vCPUs (Intel Xeon).", "r²SCAN single point with density of states (20 atoms, 98 k-points, 784-point k-mesh for the density of states, spin-polarised): 47 s on 16 vCPUs (Intel Xeon).", "r²SCAN+SOC single point with density of states, 2 runs (20 atoms, 98 k-points, 784-point k-mesh for the density of states): 3.4 to 3.5 min each on 16 vCPUs (Intel Xeon).", "r²SCAN+SOC single point with density of states (20 atoms, 98 k-points, 784-point k-mesh for the density of states): 70 min on 32 vCPUs (Intel Xeon).", "Together these used 59 vCPU-hours."]}}